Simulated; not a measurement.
{"formula": "Na2C6O6S2Cl4·2H2O", "space_group": "P2_1/c", "property": "Bader charges", "method": {"name": "r²SCAN+rVV10, with Bader's analysis of the density", "program": "our DFT code", "known_error": "In our tests on over 100 crystals, our DFT code's and VASP's mean charges of an element differed by 0.01 e in the median, and by about 0.3 e at most, in perchlorates, where our DFT code's match a calculation with all the electrons."}, "notes": ["Sites are numbered by element in the order of the structure's list, and are given only where an element's atoms differ by 0.05 e or more.", "A Bader charge is not an oxidation state: in a salt it's usually smaller, and in an alloy it also counts how the atoms share the space.", "Our own script averages the atoms' charges, and gives any maximum of the density on a bond between two like atoms of a non-metal or metalloid to those atoms.", "The remaining notes are on the crystal's structure and ground state.", "The gap in r²SCAN+rVV10 is typically 20 to 30% too narrow, by our tests."], "values": {"mean_charges_e": {"Na": 0.9, "H": 0.62, "C": 0.08, "O": -1.37, "S": 3.48, "Cl": -0.17}, "charges_of_unlike_sites_e": {"C1": -0.07, "C2": 0.14, "C3": 0.15, "O1": -1.26, "O2": -1.42, "O3": -1.41, "O4": -1.42}, "mean_basin_volumes_Å3": {"Na": 8.6, "H": 2.0, "C": 9.1, "O": 17.6, "S": 5.0, "Cl": 24.9}}, "structure": {"cell": {"a": 11.457, "b": 5.545, "c": 10.62, "beta": 91.78}, "sites": [["Na", "4e", 0.123, 0.0253, 0.2009], ["H", "4e", 0.107, 0.1344, 0.889], ["H", "4e", 0.1119, 0.5037, 0.2623], ["C", "4e", 0.3761, 0.5086, 0.0122], ["C", "4e", 0.429, 0.1637, 0.4363], ["C", "4e", 0.4491, 0.6754, 0.0745], ["O", "4e", 0.0667, 0.1146, 0.8076], ["O", "4e", 0.1815, 0.2375, 0.5364], ["O", "4e", 0.1802, 0.6141, 0.8978], ["O", "4e", 0.1861, 0.6599, 0.1261], ["S", "4e", 0.2171, 0.5132, 0.0187], ["Cl", "4e", 0.3464, 0.1343, 0.8484], ["Cl", "4e", 0.3968, 0.5949, 0.6652]], "relaxed_in": "r²SCAN+rVV10", "starting_structure": "a measured one from the Crystallography Open Database"}, "ground_state": {"method": "r²SCAN+rVV10", "program": "our DFT code", "energy_above_hull_meV_per_atom": 229, "magnetic_order": "none"}, "notes_on_the_results": {"notes": ["The basins leave out 2% of the cell, where the density is under 0.001 electrons per bohr³."]}, "run_times": {"this_property": ["Our DFT code, r²SCAN+rVV10 single point with Bader charges (52 atoms, 72 k-points): 39 s on 16 vCPUs (AMD EPYC)."]}}